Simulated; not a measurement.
{"formula": "Y4Sb3Te", "space_group": "Pmmm", "property": "electron–phonon coupling and superconductivity", "method": {"name": "Harmonic phonons and their coupling to the electrons by linear response in r²SCAN, without spin–orbit coupling, and then the isotropic Eliashberg equations, with an assumed μ* of 0.13, the conventional value (arXiv:cond-mat/9604124), which we take at the phonons' root mean square energy", "program": "dft", "known_error": "In our tests on 39 superconductors it gave 0.3 to 5.5 times the measured transition temperature, and typically 1.3 times, on 20 its λ was typically 1.5 times the value inferred from experiment, and a few metals that hardly superconduct, or don't, got transitions of up to 12 K."}, "notes": ["The mesh of phonons stands for a supercell 12 Å wide. The electrons' smearing of 0.4 eV, with which the phonons were calculated, can hide a weak charge-density wave. For the sums over the Fermi surface, the phonons and their coupling were interpolated onto a much denser mesh.", "A transition temperature of zero means that none was found down to 0.1 K."], "caution": "Some of these results are doubtful; see the notes after them.", "structure": {"cell": {"a": 4.365, "b": 6.171, "c": 8.731}, "sites": [["Y", "1a", 0, 0, 0], ["Y", "1c", 0, 0, 0.5], ["Y", "2t", 0.5, 0.5, 0.2419], ["Sb", "1e", 0, 0.5, 0], ["Sb", "2s", 0.5, 0, 0.2518], ["Te", "1g", 0, 0.5, 0.5]], "relaxed_in": "r²SCAN+rVV10", "starting_structure": "a calculated one from the Alexandria database"}, "values": {"electron_phonon_coupling_lambda": 0.17, "lambda_by_the_element_that_moves": {"Y": 0.09, "Sb": 0.06, "Te": 0.02}, "three_lowest_branches_share_of_lambda_percent": 10, "most_strongly_coupled_share_of_the_zone_that_gives_half_of_lambda_percent": 38, "superconducting_temperature_K": 0.0, "superconducting_temperature_at_other_mu_star_K": {"0.10": 0, "0.16": 0}, "superconducting_temperature_anisotropic_K": 0.0, "sommerfeld_coefficient_with_phonon_enhancement_mJ_per_K2_per_mol_of_formula_units": 5.5, "states_of_both_spins_at_fermi_level_per_eV_per_atom": 0.25, "plasma_energy_eV": 3.5, "root_mean_square_fermi_speed_1e6_m_per_s": 0.75, "coupling_weighted_logarithmic_mean_phonon_energy_meV": 15, "coupling_weighted_root_mean_square_phonon_energy_meV": 16, "lambda_times_mean_square_phonon_energy_meV2": 48, "phonon_energy_below_which_half_of_lambda_lies_meV": 17, "highest_phonon_energy_meV": 22}, "ground_state": {"method": "r²SCAN+rVV10", "program": "dft", "energy_above_hull_meV_per_atom": 2, "magnetic_order": "none"}, "notes_on_the_results": {"notes": ["The values aren't for the structure given, but for the one to which it relaxes again in r²SCAN without dispersion forces, where its volume is 1.3% larger.", "With an eighth of the points on the mesh for the Fermi surface, λ comes out within 1%. The full mesh's density of states is within 3% of the converged one. The phonons' own mesh wasn't refined. At q = (0, 0, 0.5), q = (0, 0.5, 0.5), q = (0.5, 0, 0.5) and q = (0.5, 0.5, 0.5) in the reciprocal axes of the cell that is given, where a distortion would double the primitive cell, the phonons are merely interpolated, so an instability there could be missed."]}, "run_times": {"this_property": ["r²SCAN single point, 2 runs (8 atoms): 10 s (54 k-points) and 34 s (360 k-points) on 4 vCPUs (Intel Xeon).", "r²SCAN relaxation (8 atoms, 180 k-points, 4 steps): 9 s on 16 vCPUs (Intel Xeon).", "r²SCAN DFPT electron–phonon coupling with its ground state, Boltzmann resistivity and Eliashberg equations (8 atoms, 216 k-points, 8-point q-mesh, 4,096-point fine k- and q-mesh): 66 min on 60 vCPUs (Intel Xeon).", "Together these used 66 vCPU-hours."]}}